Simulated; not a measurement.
{"material": "amorphous La₀.₇Nb₀.₃O₁.₈ on monolayer MoS₂", "family": "amorphous insulators on monolayer channels", "design": {"channel": "MoS2", "host": "La", "guest": "Nb", "share": 0.3, "nitrogen": 0}, "what": "one periodic stack of amorphous La₀.₇Nb₀.₃O₁.₈ and monolayer MoS₂, with two interfaces", "formula": "La25Mo12Nb11H8O69S24", "method": "A stack is periodic, with one perfect trigonal prismatic sheet of 12 formula units between the two faces of a film of the insulator. The film was melted and quenched alone by the learned potential PET-MAD, with every mass set to 25 u, and four hydrogens on each face, which extra anions balance (two H₂O in an oxide). Restraints kept it within 21 Å, the anions apart, and each hydrogen on an anion near its face. That potential, with D3's dispersion, laid the sheet on the film and set the stack's height. Then r²SCAN+rVV10 relaxed its atoms for up to about eight steps at Γ, and r²SCAN at one other k-point lined up the sheet and the film's middle by the potentials at their atoms. The insulator's edges are medians over 6 cells of the glass alone, which PET-MAD quenched and r²SCAN relaxed. They are from PBE0 with 1/ε∞ of exact exchange, in one snapshot of PET-MAD's zero-point and 300 K vibrations. The sheet is cut from the 2H crystal, as r²SCAN+rVV10 relaxes that. Its edges are the free sheet's in HSE06, each moved as spin–orbit coupling moves r²SCAN's. The code is our DFT code, but for the crystal, the spin–orbit shifts and the glass's ε∞, which are VASP's.", "check_against_measurements": {"summary": "This method failed its check, against 20 barriers for holes by photoemission on MoS₂ and WS₂ of one or more layers. A change of insulator was 1.31 eV off (root mean square), where 0.5 was allowed and predicting no change gives 1.28. The values were 1.0 eV off, and the worst, one each of TiO₂ and ZnO, 2.5 eV. Three changes of channel on silica were 0.95 eV off, against 0.57. Six conduction edges by internal photoemission were from 0.4 eV too low to 1.4 eV too high. These figures are from before hydrogen was tethered to the anions in the melt. The channel's gap, which the barrier for electrons subtracts, is unchecked, as are the density, the permittivity and the bonds.", "properties": {}}, "caveats": ["The barriers rest on the dipoles of the film's faces, which the potential and the assumed amount of hydrogen set, and the standard errors leave that out. The potential feels no long-range field, and nothing keeps a film unpolarised. So a stack's barriers are for the film's middle, between faces whose own can differ by 2 eV. An insulator that is grown on a sheet may meet it quite differently, and its screening of the sheet's gap isn't included.", "A stack has a gap if r²SCAN gives it over 0.3 eV at its one k-point. The others are averaged in, and the mean is unsound if they are the majority.", "By our own rule, a cell is partly crystallised if its cations' strongest Bragg peak is over half a perfect crystal's. Glassy ones have 0.15 to 0.4 of it, and some lie between.", "The hybrid's gaps of these glasses can miss those of real films by about 2 eV either way. Silica's is 9.9 eV against a measured 8.9 (Afanas'ev and Stesmans, 2000).", "The quick quench leaves defects in some films, such as molecules of water, or silicon with under four anions."], "this_stack": {"electron_barrier_ev": 3.181, "hole_barrier_ev": 0.109, "r2scan_gap_at_one_k_point_ev": 1.094}, "mean_of_all_stacks": {"electron_barrier_ev": 3.017, "hole_barrier_ev": 0.274, "percent_with_a_gap": 100.0}, "partly_crystallised": false, "strongest_bragg_peak_of_the_cations": 0.246, "closest_pair_across_without_hydrogen": {"atoms": "S–O", "angstrom": 2.73}, "hydrogens_on_no_anion": 0, "oxygens_with_two_or_more_hydrogens": 0, "quench_ps": 14.7, "structure_from_learned_potential": {"lattice_angstrom": [[11.0, 0.0, 0.0], [-5.5, 9.526, 0.0], [0.0, 0.0, 25.108]], "sites_fractional": [["Mo", 0.1864, 0.6841, 0.0514], ["S", 0.8513, 0.3491, 0.9899], ["S", 0.8509, 0.3497, 0.1129], ["Mo", 0.3526, 0.0161, 0.0521], ["S", 0.0192, 0.6826, 0.9901], ["S", 0.0194, 0.6823, 0.1137], ["Mo", 0.1847, 0.1818, 0.0522], ["S", 0.8528, 0.8486, 0.9912], ["S", 0.8529, 0.85, 0.1132], ["Mo", 0.3527, 0.5164, 0.0521], ["S", 0.0183, 0.1841, 0.9906], ["S", 0.0176, 0.1828, 0.114], ["Mo", 0.5178, 0.8498, 0.0517], ["S", 0.1856, 0.5158, 0.9898], ["S", 0.1854, 0.5174, 0.113], ["Mo", 0.5201, 0.3484, 0.0519], ["S", 0.1864, 0.0163, 0.9903], ["S", 0.1861, 0.0163, 0.1143], ["Mo", 0.6847, 0.6806, 0.052], ["S", 0.3522, 0.3489, 0.9903], ["S", 0.3534, 0.3492, 0.1136], ["Mo", 0.8511, 0.0169, 0.0519], ["S", 0.5186, 0.6832, 0.9902], ["S", 0.5194, 0.6832, 0.1136], ["Mo", 0.6835, 0.1817, 0.0515], ["S", 0.3523, 0.8502, 0.9896], ["S", 0.3519, 0.8493, 0.1138], ["Mo", 0.8518, 0.516, 0.0518], ["S", 0.5179, 0.1822, 0.9898], ["S", 0.5189, 0.1826, 0.1139], ["Mo", 0.0214, 0.8497, 0.0521], ["S", 0.6859, 0.5147, 0.9904], ["S", 0.6855, 0.5151, 0.1139], ["Mo", 0.0177, 0.3493, 0.0519], ["S", 0.6849, 0.0156, 0.9896], ["S", 0.6844, 0.0162, 0.1136], ["O", 0.0017, 0.0159, 0.2733], ["La", 0.0669, 0.3294, 0.5288], ["O", 0.5931, 0.951, 0.262], ["Nb", 0.2128, 0.1568, 0.6447], ["O", 0.9343, 0.6321, 0.2597], ["O", 0.882, 0.393, 0.7878], ["O", 0.2301, 0.6492, 0.8418], ["O", 0.459, 0.0222, 0.8541], ["O", 0.3878, 0.5375, 0.7755], ["Nb", 0.9079, 0.5823, 0.5241], ["O", 0.6151, 0.3683, 0.7822], ["O", 0.4012, 0.2359, 0.6611], ["O", 0.6661, 0.8213, 0.7066], ["O", 0.4366, 0.5966, 0.6738], ["O", 0.3617, 0.0738, 0.4481], ["O", 0.1392, 0.2026, 0.7013], ["O", 0.8675, 0.3042, 0.2379], ["O", 0.9125, 0.5457, 0.4455], ["Nb", 0.7563, 0.5567, 0.2922], ["O", 0.0955, 0.7716, 0.384], ["La", 0.1085, 0.8973, 0.3023], ["O", 0.6885, 0.1534, 0.7061], ["La", 0.6654, 0.3675, 0.4354], ["La", 0.7634, 0.8851, 0.2968], ["La", 0.9951, 0.9581, 0.5315], ["O", 0.3528, 0.7307, 0.3434], ["La", 0.8363, 0.5849, 0.7749], ["O", 0.4413, 0.3585, 0.4227], ["La", 0.7946, 0.8508, 0.8645], ["Nb", 0.4019, 0.8461, 0.2843], ["O", 0.0237, 0.0459, 0.8949], ["La", 0.1048, 0.479, 0.7651], ["La", 0.08, 0.5387, 0.2369], ["O", 0.0159, 0.3358, 0.4428], ["La", 0.9176, 0.9507, 0.7253], ["O", 0.8653, 0.7261, 0.6901], ["O", 0.7158, 0.6975, 0.2302], ["O", 0.0801, 0.688, 0.7462], ["O", 0.6205, 0.4126, 0.252], ["O", 0.8873, 0.2449, 0.6119], ["La", 0.4443, 0.9238, 0.4142], ["O", 0.8519, 0.125, 0.3337], ["Nb", 0.3164, 0.6269, 0.6316], ["O", 0.4128, 0.079, 0.7546], ["O", 0.0271, 0.5354, 0.5563], ["O", 0.9099, 0.0715, 0.803], ["O", 0.3778, 0.6717, 0.2339], ["La", 0.3617, 0.5129, 0.8664], ["La", 0.0393, 0.6874, 0.6521], ["O", 0.5559, 0.902, 0.4969], ["O", 0.6179, 0.6124, 0.3163], ["O", 0.8289, 0.7877, 0.7891], ["O", 0.1481, 0.0522, 0.7888], ["O", 0.4272, 0.0041, 0.3242], ["O", 0.328, 0.6675, 0.4546], ["La", 0.4997, 0.6007, 0.3917], ["Nb", 0.9157, 0.7446, 0.4156], ["La", 0.6905, 0.681, 0.6299], ["O", 0.7242, 0.6111, 0.4219], ["O", 0.2983, 0.7893, 0.6283], ["O", 0.1463, 0.5228, 0.6665], ["O", 0.5496, 0.63, 0.4941], ["O", 0.6298, 0.8617, 0.3834], ["O", 0.5219, 0.7659, 0.5892], ["Nb", 0.2839, 0.1788, 0.4258], ["O", 0.3961, 0.8093, 0.736], ["La", 0.4258, 0.0113, 0.6731], ["O", 0.7297, 0.4268, 0.5253], ["O", 0.0071, 0.7756, 0.4894], ["O", 0.2357, 0.8092, 0.2497], ["Nb", 0.0945, 0.1569, 0.837], ["O", 0.3329, 0.4355, 0.3253], ["La", 0.3877, 0.2833, 0.7617], ["O", 0.655, 0.1522, 0.4049], ["Nb", 0.5075, 0.7326, 0.7516], ["O", 0.1853, 0.3624, 0.2253], ["O", 0.158, 0.1722, 0.4753], ["O", 0.3106, 0.2859, 0.8467], ["La", 0.8181, 0.071, 0.4245], ["O", 0.8201, 0.4603, 0.6663], ["O", 0.1956, 0.1181, 0.36], ["La", 0.2344, 0.8766, 0.8068], ["O", 0.9944, 0.7414, 0.8548], ["O", 0.9154, 0.9098, 0.4359], ["La", 0.7, 0.0066, 0.575], ["O", 0.1594, 0.9665, 0.6494], ["Nb", 0.7621, 0.2773, 0.6481], ["O", 0.2909, 0.546, 0.5616], ["O", 0.6129, 0.5983, 0.8757], ["O", 0.8787, 0.0914, 0.5163], ["O", 0.8274, 0.9058, 0.6037], ["O", 0.6019, 0.1621, 0.6078], ["La", 0.1038, 0.5536, 0.3972], ["O", 0.5724, 0.7966, 0.819], ["La", 0.6921, 0.1926, 0.3071], ["O", 0.8891, 0.6922, 0.58], ["O", 0.067, 0.4551, 0.3162], ["La", 0.6593, 0.1921, 0.7963], ["O", 0.7591, 0.4311, 0.3437], ["La", 0.0951, 0.247, 0.3098], ["La", 0.4459, 0.4892, 0.2482], ["O", 0.1167, 0.345, 0.8369], ["O", 0.881, 0.7667, 0.3387], ["Nb", 0.4488, 0.7044, 0.5154], ["O", 0.1503, 0.1877, 0.5806], ["H", 0.8281, 0.2706, 0.2031], ["H", 0.7623, 0.7144, 0.1963], ["H", 0.1435, 0.3015, 0.1951], ["H", 0.407, 0.7101, 0.1985], ["H", 0.1575, 0.6177, 0.8686], ["H", 0.0024, 0.7131, 0.8904], ["H", 0.4677, 0.9961, 0.8899], ["H", 0.6319, 0.5386, 0.8981]]}, "structure_after_r2scan": {"lattice_angstrom": [[11.0, 0.0, 0.0], [-5.5, 9.526, 0.0], [0.0, 0.0, 25.108]], "sites_fractional": [["Mo", 0.2077, 0.7085, 0.0506], ["S", 0.8739, 0.3748, 0.9883], ["S", 0.8738, 0.3745, 0.1125], ["Mo", 0.3736, 0.0412, 0.0507], ["S", 0.0408, 0.7082, 0.9888], ["S", 0.0414, 0.7079, 0.1136], ["Mo", 0.2064, 0.2067, 0.0507], ["S", 0.8713, 0.8702, 0.9899], ["S", 0.8742, 0.8745, 0.1132], ["Mo", 0.3739, 0.5409, 0.0512], ["S", 0.0399, 0.2075, 0.9886], ["S", 0.0388, 0.2059, 0.1124], ["Mo", 0.5402, 0.8747, 0.0513], ["S", 0.2073, 0.5407, 0.9884], ["S", 0.2064, 0.5412, 0.1128], ["Mo", 0.5416, 0.374, 0.0507], ["S", 0.2065, 0.0406, 0.9883], ["S", 0.2073, 0.0411, 0.1133], ["Mo", 0.7062, 0.7053, 0.0519], ["S", 0.374, 0.3742, 0.9888], ["S", 0.3746, 0.3736, 0.1129], ["Mo", 0.8729, 0.04, 0.0505], ["S", 0.5408, 0.7085, 0.9894], ["S", 0.5403, 0.7074, 0.1136], ["Mo", 0.7071, 0.2074, 0.0504], ["S", 0.3742, 0.8748, 0.9884], ["S", 0.3736, 0.8749, 0.1133], ["Mo", 0.8743, 0.5413, 0.0511], ["S", 0.5404, 0.2073, 0.9881], ["S", 0.541, 0.2071, 0.113], ["Mo", 0.041, 0.8744, 0.0511], ["S", 0.7086, 0.5409, 0.989], ["S", 0.7072, 0.5388, 0.1138], ["Mo", 0.0402, 0.3738, 0.0507], ["S", 0.7063, 0.04, 0.9881], ["S", 0.7073, 0.0415, 0.1131], ["O", 0.005, 0.0128, 0.2714], ["La", 0.0568, 0.3281, 0.5341], ["O", 0.5966, 0.9547, 0.2598], ["Nb", 0.1911, 0.1555, 0.6519], ["O", 0.9383, 0.6299, 0.2583], ["O", 0.8704, 0.3667, 0.7773], ["O", 0.2178, 0.6213, 0.8349], ["O", 0.4655, 0.9841, 0.8521], ["O", 0.3712, 0.5061, 0.7746], ["Nb", 0.8935, 0.578, 0.5243], ["O", 0.6044, 0.355, 0.7926], ["O", 0.3799, 0.2317, 0.6687], ["O", 0.6592, 0.8032, 0.7172], ["O", 0.4288, 0.5942, 0.6747], ["O", 0.3745, 0.0845, 0.4466], ["O", 0.1134, 0.2004, 0.7081], ["O", 0.8792, 0.2986, 0.2354], ["O", 0.9029, 0.5433, 0.4457], ["Nb", 0.7604, 0.5603, 0.2914], ["O", 0.0911, 0.7693, 0.3857], ["La", 0.111, 0.8951, 0.3039], ["O", 0.6647, 0.138, 0.7027], ["La", 0.6533, 0.3617, 0.4344], ["La", 0.7637, 0.8843, 0.297], ["La", 0.9855, 0.9549, 0.5343], ["O", 0.3468, 0.7295, 0.3405], ["La", 0.8346, 0.5664, 0.7744], ["O", 0.4304, 0.3592, 0.4232], ["La", 0.7552, 0.8406, 0.8658], ["Nb", 0.4052, 0.851, 0.2828], ["O", 0.9978, 0.0286, 0.9016], ["La", 0.0935, 0.4465, 0.7568], ["La", 0.0889, 0.5399, 0.2412], ["O", 0.0139, 0.3352, 0.4469], ["La", 0.9141, 0.9332, 0.7333], ["O", 0.8575, 0.7168, 0.6955], ["O", 0.7324, 0.7038, 0.2282], ["O", 0.0728, 0.6647, 0.7423], ["O", 0.6236, 0.4153, 0.2503], ["O", 0.8704, 0.2448, 0.6114], ["La", 0.445, 0.9237, 0.4123], ["O", 0.8556, 0.1218, 0.3339], ["Nb", 0.3134, 0.6304, 0.6297], ["O", 0.4014, 0.0654, 0.757], ["O", 0.0143, 0.5351, 0.558], ["O", 0.8844, 0.0483, 0.809], ["O", 0.3873, 0.675, 0.233], ["La", 0.3391, 0.4986, 0.8662], ["La", 0.0268, 0.676, 0.6504], ["O", 0.5504, 0.9032, 0.4971], ["O", 0.6173, 0.6148, 0.3137], ["O", 0.8262, 0.7665, 0.8034], ["O", 0.1301, 0.039, 0.7935], ["O", 0.4274, 0.0079, 0.3221], ["O", 0.3276, 0.6666, 0.4523], ["La", 0.4955, 0.6012, 0.3906], ["Nb", 0.9091, 0.7409, 0.4159], ["La", 0.6841, 0.6831, 0.6339], ["O", 0.7165, 0.6073, 0.4187], ["O", 0.2866, 0.7881, 0.6275], ["O", 0.1407, 0.514, 0.6608], ["O", 0.5502, 0.6348, 0.4931], ["O", 0.6242, 0.8634, 0.3814], ["O", 0.515, 0.7639, 0.59], ["Nb", 0.2794, 0.176, 0.4282], ["O", 0.3835, 0.7931, 0.7343], ["La", 0.407, 0.0126, 0.6708], ["O", 0.7173, 0.4198, 0.524], ["O", 0.9955, 0.7719, 0.4908], ["O", 0.2406, 0.8131, 0.2461], ["Nb", 0.0755, 0.1386, 0.8427], ["O", 0.3323, 0.4326, 0.3233], ["La", 0.3745, 0.2648, 0.7696], ["O", 0.6588, 0.1555, 0.4022], ["Nb", 0.4855, 0.7069, 0.7512], ["O", 0.189, 0.3621, 0.2222], ["O", 0.1536, 0.1596, 0.48], ["O", 0.288, 0.2666, 0.8555], ["La", 0.8192, 0.0731, 0.4258], ["O", 0.7986, 0.454, 0.6672], ["O", 0.1888, 0.1127, 0.3624], ["La", 0.2359, 0.8458, 0.8029], ["O", 0.0168, 0.6854, 0.8514], ["O", 0.9063, 0.9048, 0.4354], ["La", 0.6908, 0.0051, 0.576], ["O", 0.1392, 0.9649, 0.6565], ["Nb", 0.7413, 0.2718, 0.6475], ["O", 0.2852, 0.5484, 0.5598], ["O", 0.5882, 0.5852, 0.8911], ["O", 0.8716, 0.0869, 0.5183], ["O", 0.8189, 0.9074, 0.609], ["O", 0.582, 0.1589, 0.6063], ["La", 0.0974, 0.5493, 0.4005], ["O", 0.5319, 0.7577, 0.8227], ["La", 0.7001, 0.1961, 0.3074], ["O", 0.872, 0.6863, 0.581], ["O", 0.0611, 0.4479, 0.3187], ["La", 0.6494, 0.1741, 0.7948], ["O", 0.7604, 0.4328, 0.3422], ["La", 0.0952, 0.2411, 0.3088], ["La", 0.4477, 0.4871, 0.2486], ["O", 0.094, 0.3218, 0.8368], ["O", 0.8799, 0.7616, 0.3371], ["Nb", 0.4451, 0.7043, 0.5141], ["O", 0.1367, 0.1869, 0.5864], ["H", 0.8407, 0.2494, 0.2024], ["H", 0.8007, 0.729, 0.2002], ["H", 0.132, 0.2925, 0.1961], ["H", 0.4317, 0.7217, 0.2001], ["H", 0.1299, 0.6043, 0.8516], ["H", 0.9888, 0.6992, 0.8858], ["H", 0.4814, 0.9238, 0.8754], ["H", 0.6094, 0.5143, 0.8796]]}, "definitions": "The barrier for holes is the channel's valence edge less the insulator's, and that for electrons is the insulator's conduction edge less the channel's. By our own rule, the glass's valence edge passes over one filled level for every 20 anions, which in oxides usually puts it 0.2 to 0.7 eV under the highest, and with nitrogen can put it further. Its conduction edge passes over up to as many empty levels that are spread over fewer than ten atoms.", "run_times": ["r²SCAN and HSE06 on the channel in our DFT code, 2 runs (3 to 12 atoms): 8 to 30 s each on 16 vCPUs (AMD EPYC, Intel Xeon).", "melt, quench and vibrations of the glass with PET-MAD, 6 runs (95 atoms): 1,487 to 1,831 s each on 4 vCPUs (AMD EPYC, Intel Xeon).", "r²SCAN relaxation of the glass in our DFT code, 6 runs (95 atoms): 283 to 873 s each on 16 vCPUs (AMD EPYC, Intel Xeon).", "levels of the glass in our DFT code, once with HSE06 and twice with dielectric-dependent PBE0, 6 runs (95 atoms): 254 to 528 s each on 16 vCPUs (AMD EPYC, Intel Xeon).", "melt and quench of the film with PET-MAD, 16 runs (113 atoms): 694 to 1,954 s each on 4 vCPUs (AMD EPYC, Intel Xeon).", "relaxation of the sheet on the film with PET-MAD and D3, 16 runs (149 atoms): 241 to 1,990 s each on 4 vCPUs (AMD EPYC, Intel Xeon).", "r²SCAN+rVV10 relaxation of the stack in our DFT code, 16 runs (149 atoms): 72 to 165 s each on 16 vCPUs (AMD EPYC)."]}